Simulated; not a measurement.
{"formula": "BaDyFe4O7", "space_group": "P1", "property": "band gap", "method": {"name": "HSE06, without phonons or spin–orbit coupling", "program": "our DFT code", "known_error": "In our tests on 44 magnetic insulators of 3d metals, HSE06 missed the measured gap, mostly an edge of absorption, by 0.7 eV on average, and was usually too wide."}, "notes": ["The least direct gap is taken within one spin.", "Real 4f levels can lie within the gap, and absorb light below it.", "Coordinates of k are in the reciprocal axes of the conventional cell.", "The remaining notes are on the crystal's structure and ground state.", "Dy is calculated as trivalent, with its 4f electrons held in the core, so their moment and levels are left out. Its PAW file is pslibrary's, regenerated with an added f projector that was set by agreement with VASP.", "r²SCAN+U can choose the wrong magnetic order, or give one to a crystal that really has none.", "With a U, an order of the d orbitals can distort a crystal far more than it really does."], "caution": "The crystal's structure or ground state is in some doubt; see the notes after the results.", "structure": {"cell": {"a": 6.166, "b": 6.319, "c": 6.326, "alpha": 118.41, "beta": 118.28, "gamma": 91.64}, "sites": [["Ba", "1a", 0, 0, 0], ["Dy", "1a", 0.2619, 0.759, 0.4994], ["Fe", "1a", 0.1282, 0.3603, 0.7472], ["Fe", "1a", 0.6144, 0.8694, 0.2494], ["Fe", "1a", 0.6202, 0.3909, 0.7], ["Fe", "1a", 0.6507, 0.3621, 0.2404], ["O", "1a", 0.0023, 0.0027, 0.5671], ["O", "1a", 0.0175, 0.5271, 0.0004], ["O", "1a", 0.0407, 0.4389, 0.4701], ["O", "1a", 0.4431, 0.0303, 0.4478], ["O", "1a", 0.5023, 0.4904, 0.981], ["O", "1a", 0.5359, 0.9899, 0.9817], ["O", "1a", 0.5822, 0.5855, 0.53]], "relaxed_in": "r²SCAN+U (U = 2.5 eV on Fe)", "starting_structure": "a calculated one from the Materials Project"}, "values": {"band_gap_eV": 1.95, "gap_type": "between opposite spins", "valence_top_at": "zone-boundary point k = (0, 0, 0.5)", "conduction_bottom_at": "Γ", "least_direct_gap_eV": 2.23, "least_direct_gap_at": "Γ", "sizes_of_the_largest_moments_within_atomic_spheres_μB": {"Fe": 3.77, "O": 0.22}}, "ground_state": {"method": "r²SCAN+U", "program": "our DFT code", "energy_above_hull_meV_per_atom": 50, "band_gap_eV": 1.34, "magnetic_order_without_4f_moments": "ferrimagnetic", "kind_of_order_is_decided_in_this_method": false}, "notes_on_the_results": {"notes": ["The valence top is in the majority spin, and the conduction bottom in the other.", "The remaining notes are on the crystal's structure and ground state.", "The crystal's relaxation began in space group I-4 with 13 atoms in the primitive cell, and didn't keep that symmetry.", "Another structure of this formula, one from the Materials Project in space group P2_1, lies 5 meV per atom below the crystal.", "The lowest calculated mixture of competing phases rests on the fitted energy of Fe, with which that metal's compounds are usually off by 0.1 eV for each of its atoms, and seldom by over 0.3. Alloys and other metal-rich compounds of Fe are left out in r²SCAN+U, and one of them might lower the mixture.", "The magnetic order is undecided, since the lowest states are too close to rank with confidence."]}, "run_times": {"this_property": ["Our DFT code, HSE06 single point with band energies (13 atoms, 48 k-points, bands at 7 k-points, spin-polarised): 15 min on 16 vCPUs (AMD EPYC)."]}}